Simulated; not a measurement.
{"formula": "AgZn3Al2", "space_group": "Pmc2_1", "property": "Bader charges", "method": {"name": "r²SCAN, with Bader's analysis of the density", "program": "our DFT code", "known_error": "In our tests on over 100 crystals, our DFT code's and VASP's mean charges of an element differed by 0.01 e in the median, and by about 0.3 e at most, in perchlorates, where our DFT code's match a calculation with all the electrons."}, "notes": ["Sites are numbered by element in the order of the structure's list, and are given only where an element's atoms differ by 0.05 e or more.", "A Bader charge is not an oxidation state: in a salt it's usually smaller, and in an alloy it also counts how the atoms share the space.", "Our own script averages the atoms' charges, and gives any maximum of the density on a bond between two like atoms of a non-metal or metalloid to those atoms.", "Electrons between the atoms, as in an electride, count as an atom's unless the density has a maximum there."], "structure": {"cell": {"a": 4.705, "b": 7.993, "c": 4.929}, "sites": [["Ag", "2a", 0, 0.0902, 0], ["Zn", "2a", 0, 0.4228, 0.0057], ["Zn", "2b", 0.5, 0.0835, 0.6593], ["Zn", "2b", 0.5, 0.2519, 0.1499], ["Al", "2a", 0, 0.2498, 0.4958], ["Al", "2b", 0.5, 0.4179, 0.649]], "relaxed_in": "r²SCAN", "starting_structure": "a calculated one from the Alexandria database"}, "values": {"mean_charges_e": {"Ag": -0.57, "Zn": -0.22, "Al": 0.61}, "charges_of_unlike_sites_e": {"Zn1": -0.36, "Zn2": -0.1, "Zn3": -0.19, "Al1": 0.79, "Al2": 0.42}, "mean_basin_volumes_Å3": {"Ag": 19.0, "Zn": 15.7, "Al": 13.4}}, "ground_state": {"method": "r²SCAN", "program": "our DFT code", "energy_above_hull_meV_per_atom": 65, "magnetic_order": "none"}, "run_times": {"this_property": ["Our DFT code, r²SCAN single point with Bader charges (12 atoms, 480 k-points): 53 s on 4 vCPUs (AMD EPYC)."]}}